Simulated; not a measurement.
{"formula": "BeZnSi2As4", "space_group": "I-4", "property": "band gap under pressure", "method": {"name": "r²SCAN, from cells of slightly less and more volume with the shape and atoms relaxed, at 0 K", "program": "dft", "known_error": "In our tests of r²SCAN on nine mostly stiff crystals without moments, the gap's dE/d ln V was on average 1.0 eV from the measured one and its dE/dP 7 meV per GPa, though a soft crystal's error per GPa can be many times that."}, "notes": ["The remaining notes are on the crystal's structure and ground state.", "The gap in r²SCAN is typically 20 to 30% too narrow, by our tests."], "values": {"gap_slope_with_pressure_meV_per_GPa": -21.3, "gap_slope_with_log_volume_eV": 1.71, "least_direct_gap_slope_with_log_volume_eV": 1.86, "hydrostatic_bulk_modulus_GPa": 80.2}, "structure": {"cell": {"a": 5.464, "c": 10.814}, "sites": [["Be", "2a", 0, 0, 0], ["Zn", "2c", 0, 0.5, 0.25], ["Si", "2b", 0, 0, 0.5], ["Si", "2d", 0, 0.5, 0.75], ["As", "8g", 0.2374, 0.248, 0.8802]], "relaxed_in": "r²SCAN", "starting_structure": "a calculated one from the Open Quantum Materials Database"}, "ground_state": {"method": "r²SCAN", "program": "dft", "energy_above_hull_meV_per_atom": 10, "band_gap_eV": 1.42, "magnetic_order": "none"}, "notes_on_the_results": {"notes": ["With 2% less and more volume (steps of 0.02 in ln V), and the shape and atoms relaxed, the pressure changes by +1.67 and −1.54 GPa, which is a bulk modulus of 80.2 GPa. Each 1% of volume changes a by 0.34% and c by 0.32%.", "The r²SCAN gap changes by −36 meV when squeezed and by +33 meV when stretched, so dE/d ln V is 1.71 eV and dE/dP is −21.3 meV per GPa.", "The least direct gap changes by −38 meV when squeezed and by +37 meV when stretched, so its dE/d ln V is 1.86 eV and its dE/dP is −23.2 meV per GPa."]}, "run_times": {"this_property": ["r²SCAN relaxation in a fixed cell, 5 runs (8 atoms, 245 k-points): from 6 s (1 step) to 10 s (2 steps) on 16 vCPUs (AMD EPYC), summing to 37 s.", "r²SCAN single point with band energies, 3 runs (8 atoms, bands at 26 k-points): from 10 s to 11 s (both of those: 75 k-points) on 4 vCPUs (AMD EPYC), summing to 31 s.", "Together these used 12 vCPU-minutes."]}}